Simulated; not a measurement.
{"formula": "Yb3Ir4Ge13", "space_group": "Pm-3n", "property": "Bader charges", "method": {"name": "r²SCAN, with Bader's analysis of the density", "program": "our DFT code", "known_error": "In our tests on over 100 crystals, our DFT code's and VASP's mean charges of an element differed by 0.01 e in the median, and by about 0.3 e at most, in perchlorates, where our DFT code's match a calculation with all the electrons."}, "notes": ["Sites are numbered by element in the order of the structure's list, and are given only where an element's atoms differ by 0.05 e or more.", "A Bader charge is not an oxidation state: in a salt it's usually smaller, and in an alloy it also counts how the atoms share the space.", "Our own script averages the atoms' charges, and gives any maximum of the density on a bond between two like atoms of a non-metal or metalloid to those atoms.", "Electrons between the atoms, as in an electride, count as an atom's unless the density has a maximum there.", "The values leave out spin–orbit coupling.", "The remaining notes are on the crystal's structure and ground state.", "r²SCAN binds trivalent Yb too weakly, by about 0.6 eV for each Yb atom beyond its usual error, and divalent YbCl₂ by 0.4, in our tests against measurement. It also puts Yb's filled 4f levels too high, which narrows the gap of a compound of divalent Yb or closes it."], "caution": "The crystal's structure or ground state is in some doubt; see the notes after the results.", "structure": {"cell": {"a": 8.984}, "sites": [["Yb", "6c", 0.25, 0, 0.5], ["Ir", "8e", 0.25, 0.25, 0.25], ["Ge", "2a", 0, 0, 0], ["Ge", "24k", 0, 0.1426, 0.3013]], "relaxed_in": "r²SCAN", "starting_structure": "a calculated one from the Materials Project"}, "values": {"mean_charges_e": {"Yb": 1.48, "Ir": -1.16, "Ge": 0.02}, "charges_of_unlike_sites_e": {"Ge1": -0.2, "Ge2": 0.03}, "mean_basin_volumes_Å3": {"Yb": 15.1, "Ir": 20.9, "Ge": 18.0}}, "ground_state": {"method": "r²SCAN", "program": "our DFT code", "energy_above_hull_meV_per_atom": 34, "magnetic_order": "ferromagnetic", "kind_of_order_is_decided_in_this_method": false}, "notes_on_the_results": {"notes": ["The remaining notes are on the crystal's structure and ground state.", "The magnetic order is undecided, since the lowest states are too close to rank with confidence. DFT often gives a metal weak moments that the real one lacks, so this one's may not be real.", "Spin–orbit coupling takes the ground state's density of states at the Fermi level from 0.56 to 0.97 per eV per atom. So large a change may come from a sharp peak, and is then unreliable."]}, "run_times": {"this_property": ["Our DFT code, r²SCAN single point with Bader charges (40 atoms, 128 k-points, spin-polarised): 4.9 min on 16 vCPUs (Intel Xeon)."]}}